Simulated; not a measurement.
{"formula": "GaAs", "crystal": "GaAs", "space_group": "F-43m", "property": "how much a point defect lowers the lattice thermal conductivity", "of": {"defect": "Ge on As's site", "site": "4c (0.25, 0.25, 0.25)", "charge": -1, "unpaired_electrons": 0, "guest's_distance_from_that_site_in_r²SCAN_Å": 0.0, "masses_amu": {"Ge": 72.6, "As": 74.9}, "1e20_per_cm3_as_percent_of_the_atoms": 0.23}, "series": ["Defects on As's site in GaAs, at a charge of −1, as scatterers of heat", "Ge on As's site in GaAs, at each charge, as a scatterer of heat", "Ge on As's site in different crystals, at a charge of −1, as a scatterer of heat"], "method": {"programs": "VASP 6.6.1 for the forces, phono3py 4.13 for three-phonon scattering and the Boltzmann equation, FourPhonon 1.3 for four-phonon scattering, and our own scripts for the sum over the three lowest branches, isotope scattering (by Tamura's formula), relaxations, force constants and T-matrix", "steps": ["The defect's spin and starting structure were taken from a separate search of ours in VASP, among several structures.", "It was relaxed in r²SCAN in supercells of 64 and 216 sites, and from r²SCAN's structure in HSE06 and in PBEsol in 64, each at that method's own lattice constants, in a uniform background charge. Since one k-point can distort a defect in the small supercell, r²SCAN relaxed it there with 4 symmetric ones, and the force that one alone then leaves was taken out of the other two methods' relaxations. Its distances and stretching constants are given for the large supercell in r²SCAN, and for the small one in the other two.", "In each of those, force constants were calculated for the guest and its first neighbours, and for any far-moved or spin-bearing atoms and their neighbours, by moves of ±0.02 Å, with symmetry used for equivalent atoms. In r²SCAN's small supercell that was done for the nearest 17 atoms, out to about the second neighbours, and every method takes the outer ones' part from there. HSE06 and PBEsol take the change from the small supercell to the large one from r²SCAN. Further out, to about 11 Å, the change in the force constants comes from the defect's strain and the pure crystal's third-order constants.", "Each phonon's rate of scattering is the T-matrix's, which holds to all orders for one defect in an endless crystal (after Mingo and others, 2010). It's averaged over the defect's orientations, multiplied by the concentration, and added to the phonon's other rates. A rate that is given for a frequency is a weighted mean over the phonons within about 12% of it, each scaled to it as the fourth power (or within about 20% and as the square, for the pure crystal's). So near a sharp resonance it can be far from the rate at that very frequency. Mass and bonds interfere, so their separate parts don't add up to the whole. A resonance here is a frequency at which one scattering channel's phase shift rises through an odd multiple of π/2, where that channel scatters as strongly as it can. It may be sharp or very broad, and is counted only if the shift goes on by at least 0.1π before it falls back. The shifts are found with the crystal's spectrum smoothed over about 0.2% of its highest frequency, so a resonance that needs a sharper feature of that spectrum, such as a flat band's edge, isn't counted. In 200 tests on coarser grids of frequencies and wavevectors, 96% gave the same result within 3%. In the others the lowest resonance moved by up to 60%, or was found on only one grid.", "The pure crystal was relaxed in each method, at 0 K and with no thermal expansion. HSE06's was relaxed in r²SCAN with the hybrid's change in the forces and stress added, as found in a supercell of 64 atoms.", "Its harmonic force constants come from moving each atom by ±0.02 Å, in r²SCAN in a supercell of 216 atoms. HSE06's and PBEsol's are those, plus the method's own difference from r²SCAN in 64 atoms. Each supercell has one k-point, away from Γ, and a cutoff of 420 eV. The host's Ga has its d shell in the PAW core. The dipoles' long-range part has VASP's Born charges in PBEsol, and the electronic permittivity in r²SCAN from our DFT code. It's multiplied by 1.01 in HSE06 and 0.88 in PBEsol, as fitted to their distant force constants.", "Its third- and fourth-order constants were fitted to the forces in small, randomly shaken supercells, in r²SCAN and in PBEsol. HSE06 has no fit of its own. It takes r²SCAN's, with the third order multiplied by 1.03, the ratio of the two methods' cubic forces in one shaken supercell.", "The conductivity is the lattice's alone, with three-phonon, four-phonon and natural isotope scattering, and is a mean over directions unless one is named. Relaxation times were summed over a mesh of 29,791 wavevectors, except in the three lowest branches, which our own script summed over 6,000 distinct ones that crowd towards Γ. There the three- and four-phonon rates are interpolated, with the three-phonon ones near Γ calculated on meshes two and four times as fine. For longer waves than were calculated, both are taken to fall as the square of the frequency. What the full solution of the Boltzmann equation adds to the relaxation times' result was taken from a mesh of 9,261 wavevectors, and the tunnelling between branches was added."], "known_error": "This method missed our pass mark against measurements at 300 K. For 11 impurities that give few free carriers, r²SCAN's added thermal resistivity is typically off by a factor of 1.6, either way, where the mark was 1.5. The worst three are off by 2.5 to 3, and the conductivity itself typically by 22%. Of 21 pairs of their samples that differ clearly, 15 are in the right order. A twelfth impurity gave no result. It's much worse for dopants that give free carriers. For five in Si, 3C-SiC and GaN, the measured added resistivity is typically four times r²SCAN's, and can be far more, probably because the carriers' own scattering is left out. So these values aren't those of a crystal with that many free carriers. The change in the force constants is cut off beyond the nearest atoms, in every method alike. Against r²SCAN's own forces for a frozen sound wave, on ten dopants, that put the bonds' part of the scattering off by about 10% in the middle of the acoustic band, and by a typical factor of 1.5 (2.7 at worst) at the lowest frequencies tested, either way. Against published calculations of 12 defects, r²SCAN's added resistivity is within 40% for nine. For three shallow dopants it's about two to four times smaller than theirs, which we haven't explained."}, "results": {"r²SCAN": {"mean_conductivity_at_300_K_without_free_carriers_W_per_m_K": {"pure": 43.2, "1e17 per cm³": 43.2, "1e18 per cm³": 43.1, "1e19 per cm³": 42.8, "1e20 per cm³": 40.4, "1e21 per cm³": 30.0}, "defects_per_cm3_that_lower_it_by": {"a tenth": 1.7e+20, "half": "over 1e21"}, "with_1e20_defects_per_cm3": {"fall_at_300_K_percent": 6.5, "added_thermal_resistivity_at_300_K_m_K_per_kW": 1.6, "conductivity_at_300_K_with_part_of_the_scattering_W_per_m_K": {"the change of mass alone": 43.1, "the change of the bonds alone": 40.3}, "other_conductivities_W_per_m_K": {"at 200 K": {"pure": 70.5, "with_defects": 63.6}, "at 400 K": {"pure": 30.7, "with_defects": 29.3}, "at 600 K": {"pure": 19.0, "with_defects": 18.5}, "with boundaries that limit free paths to 20 nm, at 300 K": {"pure": 7.19, "with_defects": 6.86}, "with boundaries that limit free paths to 100 nm, at 300 K": {"pure": 16.6, "with_defects": 15.4}, "with boundaries that limit free paths to 1000 nm, at 300 K": {"pure": 31.2, "with_defects": 28.9}}, "below_which_half_of_the_heat_is_carried_by_relaxation_times_at_300_K": {"frequency_THz": {"pure": 1.8}, "free_path_nm": {"pure": 190}}, "mean_scattering_rates_of_phonons_at_300_K_per_ns": {"0.5 THz": {"by_the_defects": 0.0014, "by_their_mass_alone": 1.2e-05, "by_their_bonds_alone": 0.0014, "in_the_pure_crystal": 2.2}, "1 THz": {"by_the_defects": 0.029, "by_their_mass_alone": 0.00022, "by_their_bonds_alone": 0.029, "in_the_pure_crystal": 4.8}, "1.5 THz": {"by_the_defects": 0.32, "by_their_mass_alone": 0.0016, "by_their_bonds_alone": 0.33, "in_the_pure_crystal": 9.0}, "2 THz": {"by_the_defects": 5.1, "by_their_mass_alone": 0.011, "by_their_bonds_alone": 5.4, "in_the_pure_crystal": 30}, "3 THz": {"by_the_defects": 6.1, "by_their_mass_alone": 0.021, "by_their_bonds_alone": 6.5, "in_the_pure_crystal": 49}, "4 THz": {"by_the_defects": 0.27, "by_their_mass_alone": 0.0079, "by_their_bonds_alone": 0.27, "in_the_pure_crystal": 85}}}, "lowest_resonance": "none up to 4.7 THz, below which over 90% of the pure crystal's heat is carried", "the_guest's_neighbours": [{"to": "4 Ga", "distance_Å": 2.4, "stretching_constant_eV_per_Å2": 7.6}], "As's_neighbours_in_the_pure_crystal": [{"to": "4 Ga", "distance_Å": 2.46, "stretching_constant_eV_per_Å2": 5.9}], "principal_stiffnesses_against_moving_that_atom_alone_eV_per_Å2": {"Ge": [12.6, 12.6, 12.6], "As in the pure crystal": [11.4, 11.4, 11.4]}}, "HSE06": {"mean_conductivity_at_300_K_without_free_carriers_W_per_m_K": {"pure": 46.9, "1e17 per cm³": 46.9, "1e18 per cm³": 46.9, "1e19 per cm³": 46.6, "1e20 per cm³": 43.8, "1e21 per cm³": 32.5}, "defects_per_cm3_that_lower_it_by": {"a tenth": 1.6e+20, "half": "over 1e21"}, "with_1e20_defects_per_cm3": {"fall_at_300_K_percent": 6.7, "added_thermal_resistivity_at_300_K_m_K_per_kW": 1.5, "conductivity_at_300_K_with_part_of_the_scattering_W_per_m_K": {"the change of mass alone": 46.9, "the change of the bonds alone": 43.7}, "other_conductivities_W_per_m_K": {"at 200 K": {"pure": 76.5, "with_defects": 68.9}, "at 400 K": {"pure": 33.4, "with_defects": 31.8}, "at 600 K": {"pure": 20.8, "with_defects": 20.2}, "with boundaries that limit free paths to 20 nm, at 300 K": {"pure": 7.42, "with_defects": 7.06}, "with boundaries that limit free paths to 100 nm, at 300 K": {"pure": 17.3, "with_defects": 16.1}, "with boundaries that limit free paths to 1000 nm, at 300 K": {"pure": 33.3, "with_defects": 30.7}}, "below_which_half_of_the_heat_is_carried_by_relaxation_times_at_300_K": {"frequency_THz": {"pure": 1.8}, "free_path_nm": {"pure": 220}}, "mean_scattering_rates_of_phonons_at_300_K_per_ns": {"0.5 THz": {"by_the_defects": 0.0013, "by_their_mass_alone": 1.1e-05, "by_their_bonds_alone": 0.0013, "in_the_pure_crystal": 1.9}, "1 THz": {"by_the_defects": 0.027, "by_their_mass_alone": 0.00021, "by_their_bonds_alone": 0.027, "in_the_pure_crystal": 4.4}, "1.5 THz": {"by_the_defects": 0.28, "by_their_mass_alone": 0.0015, "by_their_bonds_alone": 0.28, "in_the_pure_crystal": 7.9}, "2 THz": {"by_the_defects": 4.6, "by_their_mass_alone": 0.01, "by_their_bonds_alone": 4.8, "in_the_pure_crystal": 27}, "3 THz": {"by_the_defects": 6.6, "by_their_mass_alone": 0.023, "by_their_bonds_alone": 7.0, "in_the_pure_crystal": 50}, "4 THz": {"by_the_defects": 0.25, "by_their_mass_alone": 0.0073, "by_their_bonds_alone": 0.25, "in_the_pure_crystal": 70}}}, "lowest_resonance": "none up to 4.8 THz, below which over 90% of the pure crystal's heat is carried", "the_guest's_neighbours": [{"to": "4 Ga", "distance_Å": 2.4, "stretching_constant_eV_per_Å2": 7.9}], "As's_neighbours_in_the_pure_crystal": [{"to": "4 Ga", "distance_Å": 2.45, "stretching_constant_eV_per_Å2": 6.1}], "principal_stiffnesses_against_moving_that_atom_alone_eV_per_Å2": {"Ge": [12.8, 12.8, 12.8], "As in the pure crystal": [11.9, 11.9, 11.9]}}, "PBEsol": {"mean_conductivity_at_300_K_without_free_carriers_W_per_m_K": {"pure": 36.9, "1e17 per cm³": 36.9, "1e18 per cm³": 36.9, "1e19 per cm³": 36.6, "1e20 per cm³": 34.3, "1e21 per cm³": 25.4}, "defects_per_cm3_that_lower_it_by": {"a tenth": 1.5e+20, "half": "over 1e21"}, "with_1e20_defects_per_cm3": {"fall_at_300_K_percent": 7.1, "added_thermal_resistivity_at_300_K_m_K_per_kW": 2.1, "conductivity_at_300_K_with_part_of_the_scattering_W_per_m_K": {"the change of mass alone": 36.9, "the change of the bonds alone": 34.2}, "other_conductivities_W_per_m_K": {"at 200 K": {"pure": 61.0, "with_defects": 54.4}, "at 400 K": {"pure": 26.2, "with_defects": 24.9}, "at 600 K": {"pure": 16.1, "with_defects": 15.6}, "with boundaries that limit free paths to 20 nm, at 300 K": {"pure": 6.14, "with_defects": 5.84}, "with boundaries that limit free paths to 100 nm, at 300 K": {"pure": 13.6, "with_defects": 12.6}, "with boundaries that limit free paths to 1000 nm, at 300 K": {"pure": 25.8, "with_defects": 23.7}}, "below_which_half_of_the_heat_is_carried_by_relaxation_times_at_300_K": {"frequency_THz": {"pure": 1.6}, "free_path_nm": {"pure": 250}}, "mean_scattering_rates_of_phonons_at_300_K_per_ns": {"0.5 THz": {"by_the_defects": 0.0026, "by_their_mass_alone": 1.5e-05, "by_their_bonds_alone": 0.0026, "in_the_pure_crystal": 1.9}, "1 THz": {"by_the_defects": 0.06, "by_their_mass_alone": 0.00029, "by_their_bonds_alone": 0.06, "in_the_pure_crystal": 5.0}, "1.5 THz": {"by_the_defects": 0.99, "by_their_mass_alone": 0.0026, "by_their_bonds_alone": 1.0, "in_the_pure_crystal": 11}, "2 THz": {"by_the_defects": 13, "by_their_mass_alone": 0.018, "by_their_bonds_alone": 14, "in_the_pure_crystal": 44}, "3 THz": {"by_the_defects": 13, "by_their_mass_alone": 0.024, "by_their_bonds_alone": 14, "in_the_pure_crystal": 70}, "4 THz": {"by_the_defects": 0.36, "by_their_mass_alone": 0.0096, "by_their_bonds_alone": 0.35, "in_the_pure_crystal": 130}}}, "lowest_resonance": "none up to 4.3 THz, below which over 90% of the pure crystal's heat is carried", "the_guest's_neighbours": [{"to": "4 Ga", "distance_Å": 2.41, "stretching_constant_eV_per_Å2": 7.4}], "As's_neighbours_in_the_pure_crystal": [{"to": "4 Ga", "distance_Å": 2.46, "stretching_constant_eV_per_Å2": 5.9}], "principal_stiffnesses_against_moving_that_atom_alone_eV_per_Å2": {"Ge": [11.8, 11.8, 11.8], "As in the pure crystal": [10.9, 10.9, 10.9]}}}, "agreement": "At 300 K, 1e20 of these defects per cm³ lower the mean conductivity by 6.5% in r²SCAN, 6.7% in HSE06 and 7.1% in PBEsol. So the methods roughly agree on the added resistivity, whose largest value is 1.36 times the smallest. Beside that of the As that it replaces, the guest's mean stiffness is 10% higher in r²SCAN, 8% higher in HSE06 and 8% higher in PBEsol. In every method the change of the bonds alone scatters more than that of mass. None of them has a resonance in the range that was searched.", "structure": {"host": {"cell_in_Å": {"r²SCAN": {"a": 5.672}, "HSE06": {"a": 5.667}, "PBEsol": {"a": 5.683}}, "sites_in_r²SCAN": [["Ga", "4a", 0.0, 0.0, 0.0], ["As", "4c", 0.25, 0.25, 0.25]], "starting_structure": "a measured one from the Crystallography Open Database"}, "the_guest's_place_in_r²SCAN_as_fractions_of_the_cell": [0.25, 0.25, 0.25], "nearby_atoms_in_r²SCAN_in_Å_from_the_guest_with_x_along_a_and_y_in_the_plane_of_a_and_b": [["Ge", 0.0, 0.0, 0.0], ["Ga", -1.38, -1.38, -1.39], ["Ga", 1.39, 1.39, -1.39], ["Ga", 1.39, -1.38, 1.38], ["Ga", -1.38, 1.39, 1.38], ["As", -2.84, -2.84, -0.02], ["As", 0.02, -2.84, 2.84], ["As", -2.84, 0.02, 2.84], ["As", 2.84, 2.84, -0.01], ["As", -2.84, -0.01, -2.84], ["As", 0.01, 2.84, -2.84], ["As", 2.84, -0.01, 2.84], ["As", 2.84, -2.84, 0.01], ["As", -0.01, -2.84, -2.84], ["As", 2.84, 0.01, -2.84], ["As", -2.84, 2.84, 0.01], ["As", -0.01, 2.84, 2.84]]}, "notes": {"on all the methods": ["These values are for this defect alone, spread at random, with no clusters or precipitates. The higher concentrations may be far more than the crystal can dissolve.", "A charged defect comes with free carriers or with other defects that balance its charge, and their own scattering is left out, as is any heat that carriers conduct. For a shallow dopant, the free carriers can scatter more than the dopant does.", "The charge's pull on the ions is included only within the supercell. In 16 tests in r²SCAN, carrying it on to 11 Å by Coulomb's law typically raised the added resistivity by about 10% (from −4 to +21%), so it's probably a little low here, unless other charges screen that pull. The rates at the lowest frequencies typically rose by half, and at most nearly threefold, while some others fell. In 56 more tests it moved the lowest resonance by over 10% in about a tenth, and at most by a factor of two.", "Spin–orbit coupling is left out.", "In r²SCAN, the added resistivity at 1e20 per cm³ changes by 0.82% without the finest mesh of wavevectors, by relaxation times, and by 22% if the second neighbours' own force constants come from the strain alone. So the change in the bonds reaches far, and some of it probably lies beyond the atoms that were moved.", "The pure crystal's own force constants and scattering rates were calculated once beforehand, in 113 core-hours, which the runs below leave out.", "VASP prints its BRMIX warning once in a charged cell's first, rough run, since that starts from neutral atoms' density. That one is harmless."]}, "run_times": ["r²SCAN relaxation in VASP, 2 runs (64 to 216 atoms): 356 to 816 s each on 32 vCPUs (AMD EPYC).", "r²SCAN relaxation in VASP (64 atoms): 69 s on 16 vCPUs (AMD EPYC).", "r²SCAN force constants in VASP (64 atoms): 503 s on 16 vCPUs (Intel Xeon).", "the change in the force constants, and the supercell's stability, 4 runs: 2 s each on 4 vCPUs (AMD EPYC, Intel Xeon).", "r²SCAN force constants in VASP, 2 runs (216 atoms): 811 to 909 s each on 32 vCPUs (Intel Xeon).", "the T-matrix, and the Boltzmann equation in phono3py, 3 runs: 289 to 537 s each on 16 vCPUs (AMD EPYC, Intel Xeon).", "the scattering's phase shifts, for any resonances, 3 runs: 76 to 87 s each on 16 vCPUs (Intel Xeon).", "HSE06 relaxation in VASP (64 atoms): 294 s on 16 vCPUs (AMD EPYC).", "HSE06 force constants in VASP (64 atoms): 1,250 s on 16 vCPUs (AMD EPYC).", "PBEsol relaxation in VASP (64 atoms): 50 s on 16 vCPUs (AMD EPYC).", "PBEsol force constants in VASP (64 atoms): 242 s on 16 vCPUs (AMD EPYC)."]}